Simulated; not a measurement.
{"material": "amorphous SiO₂/largely crystalline HfO₂ with an oxide layer of 75% Li and 25% Sc", "family": "dipole layers between amorphous silica and largely crystalline hafnia", "design": {"dopant": "Li", "codopant": "Sc", "share": 25}, "added_cations_1e14_per_cm2": {"Li": 5.44, "Sc": 1.81}, "method": "Learned potentials made this structure. NEP89 quenched the two films, and PET-MAD relaxed them, and then, with every mass set to 25 u, melted the middle of the stack at 5000 K, held it at 3200 K for 4.5 ps, cooled it to 1400 K in 9 ps and then to 100 K, and relaxed it. r²SCAN at 500 eV (PAW, Γ point, dipole correction) then relaxed it for up to 12 steps, towards 0.12 eV/Å. Atoms tagged 0 stayed where the potentials put them, and those tagged 2 moved as one body. The undoped stacks' and crystalline oxides' values were calculated beforehand in the DFT code, with the same PAW files. A threshold shift is the vacuum step of a blank, which is the same stack with a layer of HfO₂, less this stack's.", "check_against_measurements": "This method missed its check: for six elements, differences between mean shifts were 0.32 V off, where 0.25 was allowed and predicting no change gives 0.44. That supports a large change's direction, and not its size. The other quantities are unchecked. No measured shift was compared for Li. Measured with Sc alone, in other stacks: −0.05 V for a whole film of its oxide, with fixed charge taken out (Adachi et al., ECS Transactions 11(4), 157, 2007).", "limits": "There is no silicon channel, gate metal or fixed charge, and the layer was put at the interface by hand. The potentials have no explicit long-range electrostatics. PET-MAD's energies favour large dipoles more than r²SCAN's do, so it probably exaggerates differences between layers. The slab's free faces can set its gap. The melt's height is fixed by an assumed volume for each oxide, which the added thickness mostly repeats.", "note": "This is one small glass. Its step scatters from glass to glass by 0.6 to 1.2 V, depending on the layer, so only the mean of many is a prediction. A state's shares are as the DFT code divides it among the atoms, and another division would give other shares.", "zero_of_the_shifts": "The blank only adds HfO₂ to HfO₂, which should shift nothing, yet its vacuum step lies 0.26 ± 0.05 V from that of the stack with no layer, for an unknown cause. So the zero of these shifts is unsure by about that much, and those from the blank were mostly more negative than the measured ones.", "threshold_shift_of_all_cells_V": {"mean": -0.676, "standard_error": 0.066, "cells": 127, "mean_from_the_stack_with_no_layer": -0.414}, "r2SCAN": {"vacuum_step_hafnia_less_silica_eV": 0.189, "slab_gap_eV": 3.826, "highest_filled_state_shares": {"Si": 0.0, "O": 0.95, "Hf": 0.05, "Sc": 0.0, "Li": 0.0}, "lowest_empty_state_shares": {"Si": 0.07, "O": 0.46, "Hf": 0.15, "Sc": 0.26, "Li": 0.05}, "threshold_shift_V": -1.04, "largest_force_left_eV_per_angstrom": 0.11, "dopants": {"Li": {"effective_coordination_number": 2.94, "oxygen_bond_angstrom": 1.947, "share_of_its_oxygens_on_Si": 0.82, "share_of_its_oxygens_on_Hf": 0.18}, "Sc": {"effective_coordination_number": 5.27, "oxygen_bond_angstrom": 2.125, "share_of_its_oxygens_on_Si": 0.5, "share_of_its_oxygens_on_Hf": 0.8}}, "Si_O_Si_bridges": 40, "oxygens_on_one_Si": 16, "O_O_bonds": 0}, "structure_from_the_learned_potentials": {"cell_angstrom": [10.5, 10.5, 28.0], "elements": "Si O Si O O O O O O Si O O O O Si Si O Si O Si O O O O Si O Si Si O O Si O O Si Si Si O O O Si O Si O O O Si Si Si Si O O O O O O O O O O O Si Si O O Si O O Si O O O O O O O Hf Hf O O Hf O O O Hf O O Hf O Hf O O Hf O Hf O O Hf Hf O O Hf O O Hf O O O O Hf Hf Hf O O O O O Hf O Hf O O O O O O O O Hf Hf O O O Hf Hf Hf O O O O O O Hf Hf O O Sc O Li Li Li Sc Li Li O O O Li O", "tags": "00010100001101010001111001111001111101100101001000011001000111011110001111212111112121212121211111221211212122221112212222211211122122121222122211111111111111", "positions_angstrom": [[9.522, 5.212, 6.564], [1.116, 10.161, 7.775], [8.882, 2.516, 6.557], [0.814, 9.989, 12.297], [2.77, 6.05, 5.732], [6.974, 1.595, 13.111], [8.828, 3.955, 5.78], [6.67, 3.954, 9.13], [2.35, 8.626, 5.85], [1.227, 9.735, 6.185], [10.337, 5.476, 14.501], [8.14, 5.266, 12.453], [7.623, 1.512, 6.29], [4.656, 8.257, 10.26], [9.323, 7.994, 6.504], [3.247, 4.461, 9.313], [2.025, 3.406, 5.469], [4.542, 7.228, 9.015], [2.175, 1.933, 7.52], [1.54, 8.618, 11.902], [8.122, 0.885, 10.775], [9.512, 1.32, 14.308], [4.079, 6.945, 16.284], [5.944, 7.46, 8.196], [6.15, 8.318, 6.816], [3.106, 9.089, 11.912], [9.266, 5.435, 11.39], [10.13, 7.947, 9.65], [2.7, 0.632, 9.81], [8.635, 5.38, 7.932], [1.447, 2.0, 6.063], [9.509, 9.353, 10.071], [5.848, 2.107, 10.968], [8.096, 8.681, 14.564], [0.879, 5.892, 13.364], [2.984, 3.749, 14.094], [1.71, 0.561, 5.342], [4.195, 3.168, 9.55], [5.744, 10.123, 11.68], [3.375, 7.465, 6.3], [9.518, 6.581, 5.722], [6.732, 0.938, 11.672], [7.717, 8.217, 6.396], [4.172, 5.785, 9.669], [3.365, 7.484, 7.925], [2.111, 4.739, 6.445], [9.547, 8.415, 17.207], [8.258, 4.146, 8.907], [6.875, 0.624, 7.456], [3.033, 4.495, 7.741], [9.944, 7.774, 8.01], [6.942, 9.779, 14.832], [1.729, 3.073, 14.908], [5.924, 9.937, 6.908], [8.842, 2.826, 8.155], [0.04, 1.222, 9.373], [4.935, 7.755, 5.845], [0.576, 4.932, 6.944], [10.242, 9.147, 5.816], [1.18, 8.093, 10.347], [9.106, 0.319, 9.585], [5.71, 2.704, 9.489], [5.98, 1.523, 8.449], [9.371, 6.767, 10.436], [4.736, 8.831, 11.832], [9.146, 4.196, 10.257], [8.944, 8.949, 13.247], [1.67, 0.915, 8.672], [10.326, 1.927, 6.185], [8.086, 10.448, 8.302], [1.908, 4.151, 10.072], [5.104, 8.031, 13.162], [8.204, 3.492, 14.985], [1.493, 10.303, 15.256], [1.394, 4.714, 22.654], [2.914, 3.015, 18.563], [8.399, 6.159, 21.124], [8.367, 1.07, 19.007], [8.412, 3.577, 18.578], [10.442, 10.116, 14.043], [5.055, 3.528, 18.189], [3.045, 4.934, 17.697], [6.642, 2.324, 20.648], [9.966, 2.276, 18.575], [1.387, 2.271, 22.591], [3.112, 9.24, 17.867], [3.143, 3.566, 22.23], [3.192, 1.508, 17.173], [6.644, 3.573, 22.234], [1.348, 6.473, 18.94], [4.897, 9.965, 22.65], [10.297, 3.012, 15.317], [10.141, 7.566, 20.633], [3.119, 7.201, 18.276], [1.347, 1.182, 18.995], [4.262, 4.076, 15.057], [4.839, 0.066, 17.295], [5.292, 8.304, 15.208], [6.647, 10.293, 20.837], [8.4, 9.971, 22.648], [6.759, 2.381, 18.559], [3.147, 5.037, 20.838], [0.001, 1.598, 16.752], [6.82, 7.284, 18.409], [10.144, 10.292, 20.826], [3.235, 2.858, 12.79], [3.142, 2.316, 20.642], [9.349, 9.047, 15.653], [4.897, 0.908, 21.128], [10.147, 8.82, 22.216], [1.395, 0.905, 21.115], [10.136, 2.32, 20.636], [9.733, 6.815, 16.909], [7.398, 7.274, 14.906], [0.351, 9.119, 17.768], [8.395, 2.278, 22.6], [4.897, 6.156, 21.127], [6.712, 5.802, 16.928], [3.148, 8.819, 22.22], [6.657, 7.572, 20.642], [3.151, 7.565, 20.638], [3.149, 10.289, 20.83], [4.891, 4.717, 22.658], [1.164, 7.488, 13.032], [4.332, 9.996, 15.356], [1.396, 7.523, 22.586], [5.143, 0.979, 19.048], [1.606, 0.058, 17.273], [10.166, 5.417, 18.417], [8.407, 7.528, 22.598], [6.646, 5.044, 20.844], [9.937, 4.324, 16.752], [8.395, 0.912, 21.122], [1.396, 6.151, 21.12], [4.797, 4.999, 16.744], [4.89, 2.274, 22.604], [0.984, 3.741, 18.765], [4.902, 7.524, 22.596], [8.396, 4.722, 22.655], [10.146, 5.038, 20.834], [4.893, 6.53, 18.935], [6.652, 8.821, 22.226], [10.142, 3.568, 22.226], [1.398, 9.965, 22.641], [6.422, 1.393, 16.736], [7.488, 1.401, 14.966], [2.346, 5.198, 13.523], [0.307, 3.228, 9.83], [7.508, 3.684, 13.129], [2.058, 4.139, 11.839], [8.512, 5.526, 15.558], [3.053, 0.671, 14.606], [2.88, 9.303, 9.799], [5.766, 8.751, 17.254], [8.399, 6.169, 19.077], [8.217, 8.658, 18.029], [3.529, 1.917, 11.148], [0.294, 5.217, 11.983]]}, "structure_after_r2SCAN": {"cell_angstrom": [10.5, 10.5, 28.0], "elements": "Si O Si O O O O O O Si O O O O Si Si O Si O Si O O O O Si O Si Si O O Si O O Si Si Si O O O Si O Si O O O Si Si Si Si O O O O O O O O O O O Si Si O O Si O O Si O O O O O O O Hf Hf O O Hf O O O Hf O O Hf O Hf O O Hf O Hf O O Hf Hf O O Hf O O Hf O O O O Hf Hf Hf O O O O O Hf O Hf O O O O O O O O Hf Hf O O O Hf Hf Hf O O O O O O Hf Hf O O Sc O Li Li Li Sc Li Li O O O Li O", "tags": "00010100001101010001111001111001111101100101001000011001000111011110001111212111112121212121211111221211212122221112212222211211122122121222122211111111111111", "positions_angstrom": [[9.522, 5.212, 6.564], [1.116, 10.161, 7.775], [8.882, 2.516, 6.557], [0.826, 10.072, 12.226], [2.77, 6.05, 5.732], [6.964, 1.639, 13.082], [8.828, 3.955, 5.78], [6.67, 3.954, 9.13], [2.35, 8.626, 5.85], [1.227, 9.735, 6.185], [10.287, 5.59, 14.462], [8.103, 5.278, 12.401], [7.623, 1.512, 6.29], [4.654, 8.272, 10.239], [9.323, 7.994, 6.504], [3.244, 4.47, 9.312], [2.025, 3.406, 5.469], [4.542, 7.228, 9.015], [2.175, 1.933, 7.52], [1.536, 8.686, 11.863], [8.117, 0.92, 10.753], [9.512, 1.36, 14.251], [4.059, 6.998, 16.235], [5.944, 7.46, 8.196], [6.15, 8.318, 6.816], [3.11, 9.123, 11.866], [9.254, 5.46, 11.372], [10.128, 7.964, 9.647], [2.711, 0.647, 9.8], [8.635, 5.38, 7.932], [1.447, 2.0, 6.063], [9.496, 9.363, 10.065], [5.829, 2.112, 10.954], [8.1, 8.719, 14.477], [0.848, 5.984, 13.349], [2.961, 3.844, 14.052], [1.71, 0.561, 5.342], [4.187, 3.176, 9.53], [5.751, 10.136, 11.65], [3.375, 7.465, 6.3], [9.518, 6.581, 5.722], [6.729, 0.957, 11.659], [7.717, 8.217, 6.396], [4.173, 5.789, 9.666], [3.365, 7.484, 7.925], [2.111, 4.739, 6.445], [9.54, 8.453, 17.122], [8.258, 4.146, 8.907], [6.875, 0.624, 7.456], [3.033, 4.495, 7.741], [9.944, 7.774, 8.01], [6.968, 9.828, 14.793], [1.699, 3.144, 14.825], [5.924, 9.937, 6.908], [8.842, 2.826, 8.155], [0.042, 1.223, 9.362], [4.935, 7.755, 5.845], [0.576, 4.932, 6.944], [10.242, 9.147, 5.816], [1.181, 8.128, 10.316], [9.103, 0.328, 9.584], [5.7, 2.709, 9.483], [5.98, 1.523, 8.449], [9.355, 6.79, 10.418], [4.74, 8.849, 11.812], [9.161, 4.212, 10.242], [8.927, 9.024, 13.152], [1.67, 0.915, 8.672], [10.326, 1.927, 6.185], [8.086, 10.448, 8.302], [1.893, 4.175, 10.057], [5.101, 8.035, 13.125], [8.192, 3.538, 14.94], [1.486, 10.352, 15.193], [1.378, 4.771, 22.586], [2.895, 3.058, 18.497], [8.384, 6.216, 21.056], [8.35, 1.124, 18.931], [8.385, 3.626, 18.512], [10.44, 10.164, 13.982], [5.032, 3.573, 18.125], [3.018, 4.979, 17.642], [6.626, 2.381, 20.58], [9.947, 2.331, 18.515], [1.372, 2.328, 22.524], [3.094, 9.3, 17.8], [3.127, 3.624, 22.162], [3.178, 1.55, 17.083], [6.628, 3.63, 22.167], [1.334, 6.535, 18.872], [4.881, 10.022, 22.583], [10.274, 3.061, 15.266], [10.125, 7.623, 20.565], [3.099, 7.266, 18.227], [1.338, 1.236, 18.924], [4.236, 4.141, 15.019], [4.831, 0.121, 17.229], [5.298, 8.335, 15.18], [6.631, 10.35, 20.77], [8.384, 10.028, 22.581], [6.746, 2.433, 18.501], [3.131, 5.094, 20.771], [-0.009, 1.651, 16.69], [6.811, 7.34, 18.363], [10.128, 10.35, 20.759], [3.217, 2.995, 12.719], [3.126, 2.373, 20.575], [9.375, 9.051, 15.552], [4.882, 0.965, 21.061], [10.131, 8.877, 22.149], [1.379, 0.962, 21.048], [10.12, 2.377, 20.569], [9.73, 6.851, 16.857], [7.397, 7.318, 14.824], [0.339, 9.161, 17.69], [8.38, 2.335, 22.532], [4.882, 6.213, 21.059], [6.696, 5.866, 16.858], [3.133, 8.876, 22.153], [6.642, 7.629, 20.574], [3.135, 7.622, 20.57], [3.133, 10.346, 20.762], [4.875, 4.774, 22.591], [1.129, 7.578, 12.998], [4.355, 10.037, 15.283], [1.381, 7.58, 22.518], [5.128, 1.023, 18.98], [1.59, 0.103, 17.214], [10.164, 5.466, 18.366], [8.391, 7.585, 22.531], [6.63, 5.101, 20.777], [9.925, 4.363, 16.702], [8.379, 0.969, 21.054], [1.38, 6.208, 21.052], [4.771, 5.064, 16.713], [4.874, 2.331, 22.536], [0.971, 3.793, 18.709], [4.886, 7.581, 22.529], [8.38, 4.779, 22.588], [10.13, 5.095, 20.767], [4.878, 6.566, 18.859], [6.636, 8.878, 22.159], [10.127, 3.625, 22.158], [1.382, 10.022, 22.573], [6.407, 1.448, 16.674], [7.489, 1.425, 14.94], [2.323, 5.308, 13.512], [0.303, 3.226, 9.872], [7.43, 3.73, 13.119], [2.046, 4.265, 11.82], [8.473, 5.569, 15.549], [3.06, 0.75, 14.632], [2.921, 9.33, 9.8], [5.744, 8.803, 17.204], [8.381, 6.225, 19.007], [8.191, 8.708, 17.909], [3.5, 1.977, 11.15], [0.284, 5.28, 11.965]]}, "run_times": ["melt and quench of 2 cells with the learned potential PET-MAD, 64 runs (158 atoms): 2,094 to 6,253 s each on 4 vCPUs (AMD EPYC, Intel Xeon).", "r²SCAN relaxation, 127 runs (158 atoms): 86 to 1,004 s each on 16 vCPUs (AMD EPYC, Intel Xeon).", "HSE06 single point, 4 runs (158 atoms): 359 to 595 s each on 16 vCPUs (AMD EPYC, Intel Xeon)."]}